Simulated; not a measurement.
{"formula": "BaSrLaWO6", "space_group": "P-1", "property": "band gap and magnetic moments under pressure", "method": {"name": "r²SCAN+U (U = 3 eV on W), from cells of slightly less and more volume with the shape and atoms relaxed, at 0 K", "program": "dft", "known_error": "In our tests of r²SCAN on nine mostly stiff crystals without moments, the gap's dE/d ln V was on average 1.0 eV from the measured one and its dE/dP 7 meV per GPa, though a soft crystal's error per GPa can be many times that, and those tests say nothing of a magnet's slopes."}, "notes": ["The slopes leave out spin–orbit coupling, which can change them.", "The remaining notes are on the crystal's structure and ground state.", "The gap in r²SCAN+U may be too narrow, but a U on Mo or W can also open a gap in a crystal that is really a metal.", "The magnetic orders were compared without spin–orbit coupling, which is strong on W, and can change which is lowest.", "r²SCAN+U can choose the wrong magnetic order, or give one to a crystal that really has none.", "A U can give moments to a compound with one d electron that really has none, as it does the metal SrVO₃, and VO₂, whose ions really pair."], "caution": "Some of these results are doubtful; see the notes after them.", "structure": {"cell": {"a": 5.998, "b": 6.035, "c": 8.593, "alpha": 90.15, "beta": 89.69, "gamma": 89.9}, "sites": [["Ba", "2i", 0.0035, 0.528, 0.7523], ["Sr", "2i", 0.4968, 0.0356, 0.7474], ["La", "1a", 0, 0, 0], ["La", "1h", 0.5, 0.5, 0.5], ["W", "1b", 0, 0, 0.5], ["W", "1e", 0.5, 0.5, 0], ["O", "2i", 0.0833, 0.0021, 0.2705], ["O", "2i", 0.1787, 0.2607, 0.5322], ["O", "2i", 0.2283, 0.3102, 0.9703], ["O", "2i", 0.2748, 0.8159, 0.5455], ["O", "2i", 0.3284, 0.7641, 0.9533], ["O", "2i", 0.4399, 0.5431, 0.2298]], "relaxed_in": "r²SCAN+U (U = 3 eV on W)", "starting_structure": "a calculated one from the Materials Project"}, "values": {"gap_slope_with_pressure_meV_per_GPa": -5.7, "gap_slope_with_log_volume_eV": 0.73, "least_direct_gap_slope_with_log_volume_eV": null, "log_moment_slope_with_log_volume": 0.43, "hydrostatic_bulk_modulus_GPa": 129}, "ground_state": {"method": "r²SCAN+U", "program": "dft", "energy_above_hull_meV_per_atom": 78, "band_gap_eV": 1.27, "band_gap_with_spin_orbit_eV": 1.26, "magnetic_order": "ferromagnetic", "kind_of_order_is_decided_in_this_method": false}, "notes_on_the_results": {"notes": ["With 2% less and more volume (steps of 0.02 in ln V), and the shape and atoms relaxed, in the same magnetic order, the pressure changes by +2.68 and −2.47 GPa, which is a bulk modulus of 129 GPa. Each 1% of volume changes a by 0.27%, b by 0.38% and c by 0.35%, and the angles too.", "The r²SCAN+U gap changes by −16 meV when squeezed and by +13 meV when stretched, so dE/d ln V is 0.73 eV and dE/dP is −5.7 meV per GPa.", "The least direct gap changes by +17 meV when squeezed and by +6 meV when stretched. Those make no single slope. The squeezed side alone gives a dE/d ln V of −0.86 eV and the stretched side 0.29, and neither counts as a result.", "The integral of the spin density's size, which is 0.11 μB per atom, changes by −0.98% when squeezed and by +0.74% when stretched, so d ln m/d ln V is 0.43. The net moment doesn't change.", "A slope of under 1 eV in the volume is within the method's error, so even its sign is unsure.", "The remaining notes are on the crystal's structure and ground state.", "The lowest calculated mixture of competing phases rests on the fitted energy of W, with which that metal's compounds are usually off by 0.1 eV for each of its atoms, and seldom by over 0.3. Alloys and other metal-rich compounds of W are left out in r²SCAN+U, and one of them might lower the mixture.", "The magnetic order is undecided, since the lowest states are too close to rank with confidence.", "The gap depends on the order: in r²SCAN+U and on the same k-points, another state, with opposed spins and no net moment, has a gap that is 0.19 eV wider."]}, "run_times": {"this_property": ["r²SCAN+U relaxation in a fixed cell, 11 runs (20 atoms, 120 k-points, spin-polarised): from 66 s (4 steps) to 2.8 min (7 steps) on 16 vCPUs (AMD EPYC), summing to 22 min.", "r²SCAN+U single point with band energies, 3 runs (20 atoms, 120 k-points, bands at 37 k-points, spin-polarised): 35 to 37 s each on 16 vCPUs (AMD EPYC), summing to 1.8 min.", "Together these used 6.3 vCPU-hours."]}}